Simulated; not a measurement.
{"formula": "Mg4Ag", "space_group": "I4/m", "property": "plasma frequency and Fermi velocity", "method": {"name": "r²SCAN", "program": "The DFT code and BoltzTraP2 26.3.1", "known_error": "In our tests on 28 metals, its plasma frequencies missed the measured ones by 13% in the median and were mostly too high, most of all in the magnets Fe and FeSn, at 1.7 and 2.6 times the measured."}, "notes": ["BoltzTraP2 interpolated the bands from 2129 irreducible k-points. The sums over the Fermi surface are at 300 K, without spin–orbit coupling. The plasma frequency is Drude's, unscreened. All electrons are taken to have one mean free path λ, which isn't calculated. Correlations that make electrons heavier are left out."], "values": {"plasma_frequency_eV": 6.61, "rms_fermi_velocity_1e5_m_per_s": 11.0, "resistivity_times_mean_free_path_1e-16_ohm_m2": 13.1, "lowest_plasma_frequency_eV": 6.2, "highest_plasma_frequency_eV": 6.8, "resistivity_times_mean_free_path_along_best_axis_1e-16_ohm_m2": 12.3, "resistivity_times_mean_free_path_along_worst_axis_1e-16_ohm_m2": 15.2}, "structure": {"cell": {"a": 7.848, "c": 3.341}, "sites": [["Mg", "8h", 0.219, 0.4156, 0], ["Ag", "2a", 0, 0, 0]], "relaxed_in": "r²SCAN", "starting_structure": "a calculated one from the Alexandria database"}, "ground_state": {"method": "r²SCAN", "program": "dft", "energy_above_hull_meV_per_atom": 34, "magnetic_order": "none"}, "notes_on_the_results": {"notes": ["The plasma frequency is 6.80 eV in the ab plane and 6.20 along c, with a root mean square of 6.61. On their own k-mesh, these sums have 0.28 states per eV and atom at the Fermi level.", "The resistivity times λ is 12.3 × 10⁻¹⁶ Ω m² in the ab plane and 15.2 along c, with a harmonic mean of 13.1."]}, "run_times": {"this_property": ["r²SCAN single point with band energies, 5 runs (5 atoms, 648 k-points): from 12 s (bands at 143 k-points) to 16 s (bands at 320 k-points) on 4 vCPUs (AMD EPYC), summing to 71 s.", "r²SCAN single point with band energies, 2 runs (5 atoms, 648 k-points): 8 s (bands at 791 k-points) and 12 s (bands at 2,129 k-points) on 16 vCPUs (AMD EPYC).", "BoltzTraP2, band interpolation and Boltzmann transport, 4 runs (5 atoms, 3 bands): from 9 s (294 irreducible k-points) to 37 s (2,129 irreducible k-points) on 4 vCPUs (AMD EPYC), summing to 67 s.", "Together these used 15 vCPU-minutes."]}}